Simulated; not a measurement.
{"formula": "Sr2BiZnO5", "space_group": "Cmc2_1", "property": "band gap", "method": {"name": "HSE06, without phonons or spin–orbit coupling, but for the values that name the coupling", "program": "dft", "known_error": "In our tests HSE06 closed several narrow gaps, of up to 0.3 eV, and an optical one of 0.75 eV. A zero can also be false where the real crystal has a lower symmetry."}, "notes": ["The calculation keeps the crystal's symmetry, so it could miss a gap that needs orbitals or charges to order, or atoms to pair."], "caution": "The crystal's structure or ground state is in some doubt; see the notes after the results.", "values": {"band_gap_eV": 0.0, "band_gap_with_spin_orbit_eV": 0.0}, "structure": {"cell": {"a": 3.466, "b": 14.357, "c": 10.447}, "sites": [["Sr", "4a", 0, 0.107, 0], ["Sr", "4a", 0, 0.122, 0.4001], ["Bi", "4a", 0, 0.2146, 0.6893], ["Zn", "4a", 0, 0.4851, 0.2254], ["O", "4a", 0, 0.057, 0.6553], ["O", "4a", 0, 0.2839, 0.0488], ["O", "4a", 0, 0.2952, 0.3259], ["O", "4a", 0, 0.3696, 0.6905], ["O", "4a", 0, 0.4991, 0.4091]], "relaxed_in": "r²SCAN", "starting_structure": "a calculated one from the Alexandria database"}, "ground_state": {"method": "r²SCAN", "program": "dft", "energy_above_hull_meV_per_atom": 78, "band_gap_eV": 0.0, "band_gap_with_spin_orbit_eV": 0.0, "magnetic_order": "none"}, "notes_on_the_results": {"notes": ["When HSE06 is made self-consistent with spin–orbit coupling, there is still no gap.", "The remaining notes are on the crystal's structure and ground state.", "By the formula's charges, its Bi has a partly filled s shell, so in the real crystal those ions may split into two valences and open a gap. In our tests BaBiO₃, SrBiO₃ and BiO₂ were metals with one Bi site, but had gaps in lower forms with two."]}, "run_times": {"this_property": ["HSE06 single point with band energies (18 atoms, 81 k-points, bands at 7 k-points): 59 s on 16 vCPUs (Intel Xeon).", "r²SCAN+SOC single point with band energies (18 atoms, 120 k-points, with a search for the band edges over many further k-points): 36 s on 16 vCPUs (Intel Xeon).", "HSE06+SOC single point with band energies (18 atoms, 81 k-points, bands at 3 k-points): 7.1 min on 32 vCPUs (AMD EPYC).", "Together these used 4.2 vCPU-hours."]}}